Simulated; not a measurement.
{"formula": "RbV2AsO8", "space_group": "P-3", "property": "orbital make-up of the electronic states", "method": {"name": "r²SCAN, with Löwdin's projections of the states", "program": "our DFT code", "known_error": "In our tests on 61 crystals, our DFT code and VASP agreed within 0.05 eV on a centre and 1 point on a share nine times in ten, but another choice of orbitals often changes a share by 10 to 60% of itself, and typically moves a centre by 0.1 eV, or by 0.3 for an early metal's d and 0.7 for a metal's p."}, "notes": ["Our DFT code projects the states on free atoms' orbitals, made orthogonal by Löwdin's method, and our own script averages over energy, so counts and shares are approximate.", "A shell's centre is the mean energy of the middle 80% of its filled states, over all its element's atoms, and its marks are the means around their 10% and 90% points. Its count includes its share of the bonds, so a formally empty shell has one too.", "What a shell has below the lowest energy that is counted, as in the 2s bands of N, O and F, is left out, so its count can be short.", "Energies are from the valence-band top, and states are counted down to −12 eV, or −17 for Rb 4p and As 4s. A shell may have gaps between its marks, so its centre is a mean and needn't be a level. Weight in a distant band can pull a mark far out, and the centre too.", "The shares of the highest filled and the lowest empty state are means over any states that are degenerate with them. Those within 0.3 eV can differ, since a flatter band nearby can outweigh that state.", "The rest of the states lies in shells that aren't named, such as most elements' outer s, or in no orbital, as between the atoms. Most metals' empty p shells aren't projected on, so their neighbours' counts and shares take in part of that weight.", "These states are calculated without spin–orbit coupling, which would split Rb 4p.", "The remaining notes are on the crystal's structure and ground state.", "In a chromate or an alkali metal's vanadate, the gap in r²SCAN can be too wide, as four were by 15 to 23% in our tests."], "values": {"filled_shells": {"Rb 4p": {"electrons_per_atom": 6.0, "centre_eV": -7.82, "lower_mark_eV": -7.9, "upper_mark_eV": -7.8}, "V 3d": {"electrons_per_atom": 2.9, "centre_eV": -2.86, "lower_mark_eV": -5.1, "upper_mark_eV": -1.6}, "As 4s": {"electrons_per_atom": 0.6, "centre_eV": -9.21, "lower_mark_eV": -9.3, "upper_mark_eV": -8.9}, "As 4p": {"electrons_per_atom": 1.1, "centre_eV": -5.61, "lower_mark_eV": -5.8, "upper_mark_eV": -4.8}, "O 2p": {"electrons_per_atom": 4.8, "centre_eV": -2.09, "lower_mark_eV": -5.0, "upper_mark_eV": -0.3}}, "shares_within_0.3_eV_of_the_valence_band_top_percent": {"O 2p": 97, "V 3d": 2, "the rest": 1}, "shares_within_0.3_eV_of_the_conduction_band_bottom_percent": {"V 3d": 59, "O 2p": 23, "As 4s": 10, "the rest": 8}, "shares_of_the_highest_filled_state_percent": {"O 2p": 98, "V 3d": 1, "the rest": 1}, "shares_of_the_lowest_empty_state_percent": {"V 3d": 60, "O 2p": 21, "As 4s": 10, "As 4p": 1, "the rest": 8}}, "structure": {"cell": {"a": 5.12, "c": 7.9}, "sites": [["Rb", "1a", 0, 0, 0], ["V", "2d", "1/3", "2/3", 0.301], ["As", "1b", 0, 0, 0.5], ["O", "2d", "1/3", "2/3", 0.097], ["O", "6g", 0.0502, 0.308, 0.364]], "relaxed_in": "r²SCAN", "starting_structure": "a calculated one from the Alexandria database"}, "ground_state": {"method": "r²SCAN", "program": "our DFT code", "energy_above_hull_meV_per_atom": 11, "magnetic_order": "none"}, "notes_on_the_results": {"notes": ["The highest energy at which Rb 4p holds most of the states is −7.71 eV, and the next band begins 1.85 eV above that."]}, "run_times": {"this_property": ["Our DFT code, r²SCAN single point with density of states (12 atoms, 144 k-points, 1,183-point k-mesh for the density of states): 8 s on 16 vCPUs (AMD EPYC)."]}}